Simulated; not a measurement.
{"title": "Sb dissolved in TiN", "series": ["Guests in TiN, between the sites", "Guests in TiN, on the N site", "Guests in TiN, on the Ti site", "Sb in conducting nitrides, between the sites", "Sb in conducting nitrides, on a metal's site", "Sb in conducting nitrides, on a non-metal's site"], "method": "Plane-wave PAW DFT in our DFT code, in a neutral periodic cell of the ideal crystal, of fixed size, at 0 K, with no zero-point energy or spin–orbit coupling. The learned potential PET-OMat-S 1.0 proposed starting structures, and gives none of the values. r²SCAN relaxed them with quicker settings: a 2×2×2 k-mesh, a smearing of 0.2 eV, coarser grids, larger cores for a host's late metals, and plane waves that fade out around 390 eV. r²SCAN's energies are single points at those structures, on a 6×6×6 mesh (interpolated from a coarser one) with that cutoff at 510 eV and a search for lower electronic and magnetic states, and are extrapolated from a smearing of 0.1 eV to none. PBEsol, RPBE and optB86b-vdW gave single points on the coarse mesh, with spin only where r²SCAN has moments and with those structures stretched to each one's own lattice, and take r²SCAN's correction for the mesh.", "definitions": "A solution energy is that of putting one guest atom in the crystal, and is positive where that costs energy. The guest comes from rhombohedral Sb. A removed host atom goes to a reservoir at either of two limits. Each is where the host meets that pure element (hexagonal close-packed Ti; N₂ gas) or, if that comes first, where the other element's vacancies cost nothing. Each method has its own limits, which are named as in r²SCAN. These are outer bounds, which ignore antisites, the host's other compounds and any that the guest would form. A relaxation volume is by how much the defect would swell a free crystal, from the cell's pressure. The strain energy is roughly what that swelling would take off the solution energy, and hasn't been taken off. A route's highest saddle includes the making of any vacancy, and so is its activation energy in equilibrium, along its easiest direction. Routes and sites that aren't listed aren't compared, and may be lower.", "known_errors": "These solution energies haven't been checked against measurements. Interstitials' barriers in compounds haven't been checked against measurements. In compounds, activation energies were on average 51% off the measured ones, and 9 of 10 were too high. That misses our mark for the values. In tests, a final mesh 1.6 times as dense moved 9 solution energies by 0.03 eV on average (0.9% of their size, and 0.06 eV at most). Cells of twice the size moved 15 solution energies by 0.05 eV on average (1.4% of their size, and 0.19 eV at most). VASP in our DFT code's place moved 9 solution energies by 0.01 eV on average (0.3% of their size, and 0.03 eV at most).", "host": {"name": "TiN", "structure": "rock salt", "space_group": "Fm-3m (225)", "r²SCAN lattice constants, Å": [4.232, 4.232, 4.232], "r²SCAN bulk modulus, GPa": 296, "supercell": "128 sites, at least 11.97 Å from their images", "formation energy, eV per atom": {"r²SCAN": -1.95, "PBEsol": -1.93, "RPBE": -1.52, "optB86b-vdW": -1.94}, "r²SCAN mean Bader charges, e": {"Ti": 1.83, "N": -1.83}, "r²SCAN chemical potentials, in eV from the pure elements'": {"Ti-rich (where N vacancies cost nothing)": {"Ti": -0.89, "N": -3.01}, "N-rich (where Ti vacancies cost nothing)": {"Ti": -3.11, "N": -0.8}}}, "sites": {"on the Ti site": {"solution energy, eV": {"against pure Ti": {"r²SCAN": 8.43, "PBEsol": 8.08, "RPBE": 7.8, "optB86b-vdW": 8.16}, "Ti-rich (where N vacancies cost nothing)": {"r²SCAN": 7.54, "PBEsol": 6.99, "RPBE": 6.81, "optB86b-vdW": 7.22}, "N-rich (where Ti vacancies cost nothing)": {"r²SCAN": 5.32, "PBEsol": 4.45, "RPBE": 5.05, "optB86b-vdW": 4.7}}, "agreement": "r²SCAN, PBEsol, RPBE and optB86b-vdW put its value against pure Ti from 7.80 to 8.43 eV, a spread of 7% of r²SCAN's value.", "in r²SCAN": {"guest's nearest atoms' distances, Å": {"N": [2.12, 2.12, 2.12, 2.12, 2.12, 2.12]}, "guest's Bader charge, e": 2.35, "guest's Bader volume, Å³": 10.1, "guest's moment, μB": 0.0, "relaxation volume, Å³": 8.1, "those distances in the perfect crystal, Å": {"N": [2.12, 2.12, 2.12, 2.12, 2.12, 2.12]}, "guest's distance from the site, Å": 0.0, "largest move of a host atom, Å": 0.09, "strain energy of the fixed cell, eV": 0.05, "atoms around the guest (x y z from it, Å)": "N 0.00 2.12 0.00; N 2.12 0.00 0.00; N 0.00 -2.12 0.00; N 0.00 0.00 2.12; N 0.00 0.00 -2.12; N -2.12 0.00 0.00; Ti 0.00 -2.18 2.18; Ti -2.18 2.18 0.00; Ti -2.18 0.00 2.18; Ti 2.18 -2.18 0.00; Ti 0.00 2.18 -2.18; Ti 2.18 0.00 -2.18; Ti 0.00 2.18 2.18; Ti 2.18 2.18 0.00; Ti 2.18 0.00 2.18; Ti -2.18 -2.18 0.00; Ti -2.18 0.00 -2.18; Ti 0.00 -2.18 -2.18"}}, "on the N site": {"solution energy, eV": {"against pure N": {"r²SCAN": 11.36, "PBEsol": 10.89, "RPBE": 9.99, "optB86b-vdW": 10.86}, "Ti-rich (where N vacancies cost nothing)": {"r²SCAN": 8.35, "PBEsol": 8.12, "RPBE": 7.94, "optB86b-vdW": 7.93}, "N-rich (where Ti vacancies cost nothing)": {"r²SCAN": 10.57, "PBEsol": 10.66, "RPBE": 9.7, "optB86b-vdW": 10.44}}, "agreement": "r²SCAN, PBEsol, RPBE and optB86b-vdW put its value against pure N from 9.99 to 11.36 eV, a spread of 12% of r²SCAN's value.", "in r²SCAN": {"guest's nearest atoms' distances, Å": {"Ti": [2.41, 2.41, 2.41, 2.41, 2.41, 2.41], "N": [3.03, 3.04, 3.04, 3.04, 3.04, 3.04, 3.04, 3.04, 3.04, 3.04, 3.04, 3.04]}, "guest's Bader charge, e": -0.89, "guest's Bader volume, Å³": 19.3, "guest's moment, μB": 0.0, "relaxation volume, Å³": 22.3, "those distances in the perfect crystal, Å": {"Ti": [2.12, 2.12, 2.12, 2.12, 2.12, 2.12]}, "guest's distance from the site, Å": 0.0, "largest move of a host atom, Å": 0.3, "strain energy of the fixed cell, eV": 0.38, "atoms around the guest (x y z from it, Å)": "Ti 0.00 0.00 -2.41; Ti -2.41 0.00 0.00; Ti 0.00 2.41 0.00; Ti 0.00 -2.41 0.00; Ti 0.00 0.00 2.41; Ti 2.41 0.00 0.00; N -2.15 0.00 -2.15; N 0.00 2.15 -2.15; N 0.00 -2.15 -2.15; N -2.15 2.15 0.00; N -2.15 -2.15 0.00; N 2.15 2.15 0.00; N 0.00 2.15 2.15; N 2.15 0.00 -2.15; N -2.15 0.00 2.15; N 2.15 0.00 2.15; N 2.15 -2.15 0.00; N 0.00 -2.15 2.15"}}, "added, as an interstitial": {"solution energy, eV": {"r²SCAN": 14.74, "PBEsol": 14.23, "RPBE": 13.58, "optB86b-vdW": 14.14}, "agreement": "r²SCAN, PBEsol, RPBE and optB86b-vdW put it from 13.58 to 14.74 eV, a spread of 8% of r²SCAN's value.", "in r²SCAN": {"form": "The guest is on a site of N, 0.2 Å from its centre. Empty or shared site: N (2.8 Å from the guest). An atom of N (2.8 Å from the guest) lies off the sites, 1.32 Å from an atom of N. An atom of N (2.8 Å from the guest) lies off the sites, 1.32 Å from an atom of N.", "guest's nearest atoms' distances, Å": {"Ti": [2.42, 2.42, 2.42, 2.42, 2.48, 2.48], "N": [2.84, 2.84, 2.97, 2.97, 2.98, 2.98, 3.12, 3.12, 3.13, 3.13, 3.14, 3.14]}, "guest's Bader charge, e": -0.88, "guest's Bader volume, Å³": 19.7, "guest's moment, μB": 0.0, "relaxation volume, Å³": 32.8, "atoms around the guest (x y z from it, Å)": "Ti -2.40 0.17 0.17; Ti 0.02 0.45 -2.38; Ti 2.41 0.16 0.16; Ti 0.02 -2.38 0.45; Ti 0.01 2.48 0.19; Ti 0.01 0.19 2.48; N 0.00 -2.42 -1.49; N 0.00 -1.49 -2.42; N -2.16 0.20 -2.03; N -2.16 -2.03 0.20; N 2.17 -2.03 0.20; N 2.17 0.20 -2.03; N 0.01 2.39 -2.00; N 0.01 -2.00 2.39; N -2.14 2.28 0.14; N -2.14 0.14 2.28; N 2.15 0.14 2.28; N 2.15 2.28 0.14; N 0.00 2.27 2.27; Ti -2.03 -1.96 -1.96; Ti 2.05 -1.97 -1.97", "strain energy of the fixed cell, eV": 0.82}}}, "compared": {"Ti-rich (where N vacancies cost nothing)": {"lowest of these sites": {"r²SCAN": "Ti site", "PBEsol": "Ti site", "RPBE": "Ti site", "optB86b-vdW": "Ti site"}, "each route's highest saddle over the guest on its lowest site, eV": {"as an interstitial": {"r²SCAN": 9.8, "PBEsol": 10.05, "RPBE": 9.19, "optB86b-vdW": 9.56}, "by Ti vacancies": {"r²SCAN": 5.6, "PBEsol": 6.01, "RPBE": 4.81, "optB86b-vdW": 5.87}, "by N vacancies": {"r²SCAN": 3.67, "PBEsol": 3.98, "RPBE": 3.61, "optB86b-vdW": 3.53}}, "lowest of these routes": {"r²SCAN": "by N vacancies", "PBEsol": "by N vacancies", "RPBE": "by N vacancies", "optB86b-vdW": "by N vacancies"}}, "N-rich (where Ti vacancies cost nothing)": {"lowest of these sites": {"r²SCAN": "Ti site", "PBEsol": "Ti site", "RPBE": "Ti site", "optB86b-vdW": "Ti site"}, "each route's highest saddle over the guest on its lowest site, or in a pair with a vacancy where that lies lower, eV": {"as an interstitial": {"r²SCAN": 12.39, "PBEsol": 12.99, "RPBE": 11.3, "optB86b-vdW": 12.45}, "by Ti vacancies": {"r²SCAN": 3.76, "PBEsol": 3.88, "RPBE": 3.38, "optB86b-vdW": 3.74}, "by N vacancies": {"r²SCAN": 10.68, "PBEsol": 12.0, "RPBE": 9.24, "optB86b-vdW": 11.45}}, "such a pair's depth under the lowest site, with its vacancy paid for and with no clusters, eV": {"on Ti sites": {"r²SCAN": 0.37, "PBEsol": 0.41, "RPBE": 0.34, "optB86b-vdW": 0.38}}, "lowest of these routes": {"r²SCAN": "by Ti vacancies", "PBEsol": "by Ti vacancies", "RPBE": "by Ti vacancies", "optB86b-vdW": "by Ti vacancies"}}}, "run_times": ["r²SCAN relaxation of the perfect supercell, in our DFT code (128 atoms): 56 s on 16 vCPUs (AMD EPYC).", "r²SCAN single points at the full cutoff, on the fine mesh with a search for lower electronic states, and on the coarse mesh, in our DFT code (128 atoms): 344 s on 32 vCPUs (AMD EPYC).", "single points in PBEsol, RPBE, optB86b-vdW, in our DFT code (128 atoms): 128 s on 8 vCPUs (AMD EPYC).", "relaxations of a reference crystal or molecule in each functional, in our DFT code, 8 runs (2 to 6 atoms): 6 to 54 s each on 8 vCPUs (AMD EPYC).", "a search for single sites' forms with the learned potential PET-OMat-S 1.0, which only proposes structures, 2 runs (128 atoms): 77 to 93 s each on 4 vCPUs (AMD EPYC).", "r²SCAN relaxations of one site, in our DFT code, 2 runs (128 atoms): 96 to 98 s each on 8 vCPUs (AMD EPYC 9755, Intel Xeon 6975P-C).", "r²SCAN single points at the full cutoff, on the fine mesh with a search for lower electronic states, and on the coarse mesh, in our DFT code, 6 runs (128 to 129 atoms): 34 to 42 s each on one H100.", "single points in PBEsol, RPBE, optB86b-vdW, in our DFT code, 3 runs (128 to 129 atoms): 11 to 23 s each on one H100.", "a search for forms and paths with the learned potential PET-OMat-S 1.0, which only proposes structures (129 atoms): 1,224 s on 8 vCPUs (AMD EPYC).", "a stretch of the search for the lowest path, which is many r²SCAN relaxations and elastic bands, in our DFT code (129 atoms): 214 s on one H100."]}